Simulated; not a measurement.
{"formula": "CaFeAgP", "space_group": "P4/nmm", "property": "plasma frequency and Fermi velocity", "method": {"name": "r²SCAN", "program": "The DFT code and BoltzTraP2 26.3.1", "known_error": "In our tests on 28 metals, its plasma frequencies missed the measured ones by 13% in the median and were mostly too high, most of all in the magnets Fe and FeSn, at 1.7 and 2.6 times the measured."}, "notes": ["BoltzTraP2 interpolated the bands from 5670 irreducible k-points. The sums over the Fermi surface are at 300 K, without spin–orbit coupling, averaged over magnetic domains. The plasma frequency is Drude's, unscreened. All electrons are taken to have one mean free path λ, which isn't calculated. Correlations that make electrons heavier are left out.", "These are the figures of the magnetic order that is given, and can change much with that order.", "The remaining notes are on the crystal's structure and ground state.", "r²SCAN puts the magnetic metals Cr, Fe and Co too low in energy beside many of their compounds, so one that has been made can seem unstable, most of all where that element is among its competing phases.", "In square sheets of Fe in tetrahedra, r²SCAN gives moments that are too large, and often a gap. Real crystals with such sheets are mostly metals, with smaller moments or, as in FeSe and LiFeAs, no magnetic order.", "r²SCAN can give a metal moments that are too large, or that the real one lacks, and can choose the wrong order."], "caution": "The crystal's structure or ground state is in some doubt; see the notes after the results.", "values": {"plasma_frequency_eV": 2.68, "rms_fermi_velocity_1e5_m_per_s": 3.47, "resistivity_times_mean_free_path_1e-16_ohm_m2": 30.1, "lowest_plasma_frequency_eV": 1.5, "highest_plasma_frequency_eV": 3.11, "resistivity_times_mean_free_path_along_best_axis_1e-16_ohm_m2": 24.5, "resistivity_times_mean_free_path_along_worst_axis_1e-16_ohm_m2": 54.8}, "structure": {"origin_choice": 2, "cell": {"a": 3.805, "c": 10.518}, "sites": [["Ca", "2c", 0.25, 0.25, 0.249], ["Fe", "2a", 0.75, 0.25, 0], ["Ag", "2b", 0.75, 0.25, 0.5], ["P", "2c", 0.25, 0.25, 0.8759]], "relaxed_in": "r²SCAN", "starting_structure": "a calculated one from the Alexandria database"}, "ground_state": {"method": "r²SCAN", "program": "dft", "energy_above_hull_meV_per_atom": 102, "magnetic_order": "antiferromagnetic"}, "notes_on_the_results": {"notes": ["The plasma frequency is 3.11 eV in the ab plane and 1.50 along c, with a root mean square of 2.68. On their own k-mesh, these sums have 0.44 states per eV and atom at the Fermi level.", "The resistivity times λ is 24.5 × 10⁻¹⁶ Ω m² in the ab plane and 54.8 along c, with a harmonic mean of 30.1.", "The remaining notes are on the crystal's structure and ground state.", "In its magnetic order, a distortion strains the crystal by up to 0.9%, which is averaged out in the structure that is given."]}, "run_times": {"this_property": ["r²SCAN single point with band energies, 27 runs (16 atoms, 400 k-points, spin-polarised): from 33 s (bands at 56 k-points) to 1.7 min (bands at 320 k-points) on 16 vCPUs (AMD EPYC), summing to 30 min.", "BoltzTraP2, band interpolation and Boltzmann transport, 5 runs (16 atoms): from 4 s (14 bands, 56 irreducible k-points) to 29 s (16 bands, 2,106 irreducible k-points) on 4 vCPUs (Intel Xeon), summing to 56 s.", "BoltzTraP2, band interpolation and Boltzmann transport (16 atoms, 16 bands, 5,670 irreducible k-points): 2.3 min on 32 vCPUs (AMD EPYC).", "Together these used 9.2 vCPU-hours."]}}